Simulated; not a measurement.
{"material": "ZrO2 with Ce on 12.5% of the cation sites, with the dopants clustered on neighbouring sites, stress-free", "wanted": "its permittivity, stiffness and piezoelectric constants", "series": ["ZrO2 with 4 Ce on cation sites, in a cell of 32 formula units, stress-free: the dopants' arrangement changes", "ZrO2 with 4 X on cation sites, in a cell of 32 formula units, with the dopants clustered on neighbouring sites, stress-free: the element X changes"], "method": "Plane-wave PAW DFT in our DFT code, at 0 K, in a neutral periodic cell of 32 formula units, Zr28Ce4O64, with a smooth cutoff centred at 570 eV (510 in HSE06). Structures were searched with the learned potential PET-MAD, and relaxed on the forces of r²SCAN+rVV10. The search for the tetragonal phase leans against forms in which Hf and Zr lose their eighth bond, so such a form can lie lower. The cell's edges are relaxed and its angles held, but for the monoclinic one. Values in r²SCAN, PBEsol, LDA and HSE06 are each relaxed again in that functional, on its own lattice. Gaps are between the last filled and the first empty level on four k-points that include Γ, after a search for lower electronic states. Optical permittivities and Born charges are by perturbation theory, on k-points that our DFT code refines. The ions' harmonic response, the stiffness and the Berry phases are by finite differences on the k-point (¼, ¼, ¼), and in HSE06 on those four points.", "definitions": "Permittivities are relative and at fixed strain, stiffnesses are at fixed field, and piezoelectric constants are the proper ones. All are those of one domain, with no part from moving walls, hopping defects or a change of phase. Axes 1, 2 and 3 are x, y and z, which lie along or near each cell's a, b and c. In the polar phase a is the long axis, and c points along the polarisation as counted from the fluorite structure. The tetragonal phase has a cell like the fluorite's, and its fourfold axis is that of its largest shift, which is usually a. d33f is along c, with the plane across it clamped. A mean is a third of the trace. The effective polar frequency is that at which one vibration with all the Born charges' strength would give the ions' part of the permittivity. The shifts are means along axis 3, for a field or a strain along it, and linearity is tested only there. Coordinations are Hoppe's effective ones.", "known_errors": ["Mean errors of r²SCAN+rVV10 against measurements at room temperature, with marks that were set beforehand: monoclinic and polar fluorites' static permittivity, 17% on 4 values (mark 25%); bulk yttria-stabilised zirconia's static permittivity, 21% on 4 values (mark 20%) and 44% on 1 change with doping, which misses; doped tetragonal and cubic films' static permittivity, 41% on 6 values (mark 25%), which misses; yttria-stabilised zirconia's optical permittivity, 9% on 1 value (mark 10%).", "For HfO2 and its alloys alone, the sizes were off by these amounts: static permittivity −31 to +145% (8 values).", "For ZrO2 and its alloys alone, the sizes were off by these amounts: static permittivity −11 to +27% (6 values); optical permittivity +9% (1 value).", "Laboratories differ by up to about half on these permittivities. Stiffnesses, piezoelectric constants, strained films and uncompensated vacancies weren't checked against measurements.", "Against denser k-meshes, in one or two doped cells, the semilocal permittivities, stiffnesses and e33 moved by 0.2% at most, and the shears' e by under 2%, but the one k-point splits tetragonal HfO2's two equal principal values by up to 6%.", "In 16 polar cells VASP, along our DFT code's patterns of shifts, differed on average by 2.9% in the ions' part of ε33, 3.7% in e33 and 0.6% in C33.", "In 3 doped hafnias, the standard deviation between two or three quasi-random arrangements was 0 to 2% in the monoclinic phase's mean static permittivity, 1 to 5% in the polar one's, 18 to 39% in the tetragonal one's and 7 to 43% in e33.", "In 5 doped zirconias, the standard deviation between two or three quasi-random arrangements was 0 to 1% in the monoclinic phase's mean static permittivity, 1 to 10% in the polar one's, 2 to 7% in the tetragonal one's and 3 to 32% in e33."], "phases": {"polar orthorhombic (Pca2₁)": {"mean_static_permittivity": {"r²SCAN+rVV10": 28.1, "r²SCAN": 28.9, "PBEsol": 29.7, "LDA": 28.1, "HSE06": 27.8}, "static_permittivity_11_22_33": {"r²SCAN+rVV10": [23.4, 29.2, 31.7], "r²SCAN": [23.9, 30.4, 32.5], "PBEsol": [24.8, 31.3, 33.0], "LDA": [23.4, 29.1, 31.7], "HSE06": [22.8, 29.1, 31.5]}, "mean_optical_permittivity": {"r²SCAN+rVV10": 5.3, "r²SCAN": 5.28, "PBEsol": 5.82, "LDA": 5.8, "HSE06": 4.8}, "e33_C_per_m2": {"r²SCAN+rVV10": -1.83, "r²SCAN": -1.57, "PBEsol": -1.66, "LDA": -1.89, "HSE06": -1.46}, "e31_C_per_m2": {"r²SCAN+rVV10": -1.47, "r²SCAN": -1.77, "PBEsol": -1.24, "LDA": -0.73, "HSE06": -1.87}, "e32_C_per_m2": {"r²SCAN+rVV10": -1.87, "r²SCAN": -1.83, "PBEsol": -1.68, "LDA": -1.58, "HSE06": -1.76}, "e15_C_per_m2": {"r²SCAN+rVV10": -0.16, "r²SCAN": -0.22, "PBEsol": -0.14, "LDA": -0.05, "HSE06": -0.25}, "e24_C_per_m2": {"r²SCAN+rVV10": 0.72, "r²SCAN": 0.72, "PBEsol": 0.77, "LDA": 0.79, "HSE06": 0.63}, "d33_pm_per_V": {"r²SCAN+rVV10": -3.3, "r²SCAN": -2.2, "PBEsol": -3.1, "LDA": -4.3, "HSE06": -1.8}, "d31_pm_per_V": {"r²SCAN+rVV10": -1.9, "r²SCAN": -3.6, "PBEsol": -1.4, "LDA": 0.9, "HSE06": -4.3}, "d32_pm_per_V": {"r²SCAN+rVV10": -3.1, "r²SCAN": -2.9, "PBEsol": -2.9, "LDA": -2.8, "HSE06": -2.5}, "d15_pm_per_V": {"r²SCAN+rVV10": -2.1, "r²SCAN": -3.0, "PBEsol": -1.9, "LDA": -0.6, "HSE06": -3.6}, "d24_pm_per_V": {"r²SCAN+rVV10": 8.9, "r²SCAN": 9.0, "PBEsol": 10.2, "LDA": 9.9, "HSE06": 7.7}, "d33f_pm_per_V": {"r²SCAN+rVV10": -4.97, "r²SCAN": -4.21, "PBEsol": -4.61, "LDA": -5.02, "HSE06": -3.73}, "C11_C22_C33_GPa": {"r²SCAN+rVV10": [346, 378, 369], "r²SCAN": [323, 377, 373], "PBEsol": [337, 369, 362], "LDA": [373, 390, 378], "HSE06": [319, 396, 393]}, "C23_C13_C12_GPa": {"r²SCAN+rVV10": [131, 115, 142], "r²SCAN": [131, 106, 130], "PBEsol": [132, 118, 141], "LDA": [143, 138, 161], "HSE06": [136, 102, 129]}, "C44_C55_C66_GPa": {"r²SCAN+rVV10": [81, 78, 111], "r²SCAN": [79, 72, 105], "PBEsol": [76, 73, 105], "LDA": [80, 81, 114], "HSE06": [83, 71, 106]}, "Hill_bulk_and_shear_moduli_GPa": {"r²SCAN+rVV10": [207, 99], "r²SCAN": [200, 96], "PBEsol": [205, 94], "LDA": [225, 100], "HSE06": [203, 99]}, "gap_eV": {"r²SCAN+rVV10": 2.32, "r²SCAN": 2.28, "PBEsol": 2.03, "LDA": 2.09, "HSE06": 3.99}, "lattice_constants_A": {"r²SCAN+rVV10": [5.304, 5.114, 5.141], "r²SCAN": [5.321, 5.125, 5.155], "PBEsol": [5.287, 5.104, 5.129], "LDA": [5.24, 5.07, 5.092], "HSE06": [5.303, 5.107, 5.137]}, "what_explains_them_in_r²SCAN+rVV10": {"volume_per_cation_site_A3": 34.87, "density_g_per_cm3": 6.16, "by_element": {"Ce": {"coordination": 6.8, "bond_A": 2.271, "bader_charge_e": 2.42, "mean_born_charge_e": 5.57, "shift_against_O_pm_per_MV_per_cm": 1.48, "shift_against_O_pm_per_percent_of_strain": -2.02}, "Zr": {"coordination": 6.7, "bond_A": 2.15, "bader_charge_e": 2.69, "mean_born_charge_e": 5.44, "shift_against_O_pm_per_MV_per_cm": 1.07, "shift_against_O_pm_per_percent_of_strain": -1.22}, "O": {"coordination": 3.4, "bond_A": 2.161, "bader_charge_e": -1.33, "mean_born_charge_e": -2.73}}, "anions'_mean_polar_shift_A": 0.262, "effective_polar_frequency_per_cm": 286, "ions'_part_of_the_permittivity_33": {"linear": 26.5, "between fields of ±1 MV/cm": 26.5}, "with_the_ions_clamped": {"e33_C_per_m2": 0.65, "C33_GPa": 414}, "ions'_part_of_e33_C_per_m2": {"linear": -2.48, "between strains of ±0.5%": -2.48}}}, "tetragonal (P4₂/nmc)": {"mean_static_permittivity": {"r²SCAN+rVV10": 49.4, "r²SCAN": 59.7, "PBEsol": 51.7, "LDA": 40.1, "HSE06": 55.4}, "static_permittivity's_principal_values": {"r²SCAN+rVV10": [20.0, 63.4, 64.7], "r²SCAN": [19.9, 79.3, 79.9], "PBEsol": [21.7, 66.4, 67.1], "LDA": [22.2, 48.7, 49.4], "HSE06": [19.8, 72.5, 73.9]}, "mean_optical_permittivity": {"r²SCAN+rVV10": 5.35, "r²SCAN": 5.32, "PBEsol": 5.89, "LDA": 5.9, "HSE06": 4.86}, "Hill_bulk_and_shear_moduli_GPa": {"r²SCAN+rVV10": [188, 74]}, "gap_eV": {"r²SCAN+rVV10": 2.63, "r²SCAN": 2.58, "PBEsol": 2.35, "LDA": 2.42, "HSE06": 4.23}, "lattice_constants_A": {"r²SCAN+rVV10": [5.237, 5.126, 5.126], "r²SCAN": [5.265, 5.137, 5.137], "PBEsol": [5.211, 5.111, 5.111], "LDA": [5.145, 5.073, 5.073], "HSE06": [5.239, 5.117, 5.117]}, "share_of_Hf_and_Zr_with_eight_bonds_of_those_that_vacancies_allow": {"r²SCAN+rVV10": 1.0, "r²SCAN": 1.0, "PBEsol": 1.0, "LDA": 1.0, "HSE06": 1.0}, "what_explains_them_in_r²SCAN+rVV10": {"volume_per_cation_site_A3": 34.4, "density_g_per_cm3": 6.244, "by_element": {"Ce": {"coordination": 7.6, "bond_A": 2.293, "bader_charge_e": 2.41, "mean_born_charge_e": 5.41, "shift_against_O_pm_per_MV_per_cm": 1.39}, "Zr": {"coordination": 6.7, "bond_A": 2.16, "bader_charge_e": 2.7, "mean_born_charge_e": 5.51, "shift_against_O_pm_per_MV_per_cm": 2.47}, "O": {"coordination": 3.4, "bond_A": 2.175, "bader_charge_e": -1.33, "mean_born_charge_e": -2.75}}, "anions'_mean_tetragonal_shift_along_a_b_c_A": [0.25, 0.0, 0.0], "effective_polar_frequency_per_cm": 207, "ions'_part_of_the_permittivity_33": {"linear": 58.5, "between fields of ±1 MV/cm": 58.2}}}, "monoclinic (P2₁/c)": {"mean_static_permittivity": {"r²SCAN+rVV10": 21.6, "r²SCAN": 22.0, "PBEsol": 22.4, "LDA": 21.2, "HSE06": 21.0}, "static_permittivity's_principal_values": {"r²SCAN+rVV10": [18.1, 22.4, 24.3], "r²SCAN": [18.8, 22.5, 24.8], "PBEsol": [19.0, 23.0, 25.3], "LDA": [17.8, 21.8, 24.0], "HSE06": [18.2, 21.5, 23.4]}, "mean_optical_permittivity": {"r²SCAN+rVV10": 5.12, "r²SCAN": 5.06, "PBEsol": 5.56, "LDA": 5.57, "HSE06": 4.61}, "Hill_bulk_and_shear_moduli_GPa": {"r²SCAN+rVV10": [140, 81]}, "gap_eV": {"r²SCAN+rVV10": 2.41, "r²SCAN": 2.38, "PBEsol": 2.13, "LDA": 2.2, "HSE06": 4.11}, "lattice_constants_A": {"r²SCAN+rVV10": [5.328, 5.181, 5.275], "r²SCAN": [5.401, 5.218, 5.245], "PBEsol": [5.35, 5.189, 5.243], "LDA": [5.279, 5.142, 5.221], "HSE06": [5.384, 5.206, 5.221]}, "what_explains_them_in_r²SCAN+rVV10": {"angles_deg": [90.0, 90.0, 98.8], "volume_per_cation_site_A3": 35.98, "density_g_per_cm3": 5.968, "by_element": {"Ce": {"coordination": 6.7, "bond_A": 2.256, "bader_charge_e": 2.41, "mean_born_charge_e": 5.55, "shift_against_O_pm_per_MV_per_cm": 0.7}, "Zr": {"coordination": 6.7, "bond_A": 2.148, "bader_charge_e": 2.68, "mean_born_charge_e": 5.36, "shift_against_O_pm_per_MV_per_cm": 0.62}, "O": {"coordination": 3.4, "bond_A": 2.159, "bader_charge_e": -1.32, "mean_born_charge_e": -2.69}}, "effective_polar_frequency_per_cm": 331, "ions'_part_of_the_permittivity_33": {"linear": 17.2, "between fields of ±1 MV/cm": 17.2}}}}, "changes": {"from": "ZrO2 with Ce on 12.5% of the cation sites, stress-free", "the polar phase's mean static permittivity": {"r²SCAN+rVV10": 0.2, "r²SCAN": 0.1, "PBEsol": 0.2, "LDA": 0.3, "HSE06": 0.1, "methods_agree_on_the_sign": "too close to tell"}, "the polar phase's e33, in C/m²": {"r²SCAN+rVV10": 0.01, "r²SCAN": 0.02, "PBEsol": 0.01, "LDA": 0.01, "HSE06": 0.03, "methods_agree_on_the_sign": "too close to tell"}, "the polar phase's d33 with its plane clamped, in pm/V": {"r²SCAN+rVV10": 0.07, "r²SCAN": 0.09, "PBEsol": 0.06, "LDA": 0.06, "HSE06": 0.11, "methods_agree_on_the_sign": "yes"}, "the tetragonal phase's mean static permittivity": {"r²SCAN+rVV10": 3.2, "r²SCAN": 5.0, "PBEsol": 4.0, "LDA": 2.6, "HSE06": 4.3, "methods_agree_on_the_sign": "yes"}, "the monoclinic phase's mean static permittivity": {"r²SCAN+rVV10": 0.1, "r²SCAN": 0.2, "PBEsol": 0.1, "LDA": 0.2, "HSE06": 0.2, "methods_agree_on_the_sign": "too close to tell"}}, "r²SCAN+rVV10_structure_of_the_polar_phase": {"cell_A": [[10.608, 0.0, 0.0], [0.0, 10.229, 0.0], [0.0, 0.0, 10.283]], "fractional_positions": {"Ce": "0.9922 0.0012 0.9950; 0.0089 0.7500 0.7416; 0.7525 0.0057 0.7361; 0.7398 0.7512 0.9953", "Zr": "0.9892 0.9958 0.4926; 0.0154 0.7571 0.2497; 0.9856 0.4864 0.0079; 0.9848 0.4890 0.4994; 0.0188 0.2640 0.7497; 0.0182 0.2599 0.2559; 0.7649 0.9913 0.2505; 0.7356 0.7552 0.4965; 0.7639 0.4856 0.7531; 0.7656 0.4896 0.2551; 0.7322 0.2624 0.0077; 0.7310 0.2612 0.4977; 0.4843 0.9913 0.0016; 0.4841 0.9907 0.5002; 0.5103 0.7538 0.7464; 0.5155 0.7599 0.2510; 0.4826 0.4915 0.0038; 0.4832 0.4919 0.5003; 0.5126 0.2608 0.7551; 0.5138 0.2569 0.2507; 0.2664 0.9907 0.7513; 0.2661 0.9913 0.2503; 0.2365 0.7557 0.0005; 0.2377 0.7580 0.4963; 0.2677 0.4905 0.7516; 0.2665 0.4934 0.2522; 0.2369 0.2604 0.0036; 0.2369 0.2574 0.5016", "O": "0.8669 0.8656 0.8690; 0.8814 0.8649 0.6107; 0.8654 0.8569 0.3716; 0.8860 0.8584 0.1301; 0.9177 0.5893 0.8422; 0.8273 0.5985 0.5835; 0.9325 0.5909 0.3271; 0.8206 0.5794 0.0844; 0.8652 0.3547 0.8806; 0.8841 0.3594 0.6283; 0.8656 0.3572 0.3797; 0.8860 0.3528 0.1322; 0.9277 0.1040 0.8104; 0.8250 0.0994 0.5499; 0.9366 0.0901 0.3137; 0.8114 0.0961 0.0753; 0.6038 0.8888 0.8718; 0.6269 0.8823 0.6159; 0.6157 0.8929 0.3737; 0.6299 0.8994 0.1271; 0.6755 0.6550 0.8073; 0.5690 0.6537 0.5664; 0.6837 0.6577 0.3217; 0.5641 0.6531 0.0794; 0.6138 0.3998 0.8783; 0.6331 0.3906 0.6265; 0.6135 0.3919 0.3771; 0.6335 0.3933 0.1299; 0.6741 0.1710 0.8347; 0.5784 0.1463 0.5878; 0.6804 0.1596 0.3233; 0.5629 0.1607 0.0746; 0.3641 0.8550 0.8735; 0.3835 0.8576 0.6227; 0.3664 0.8582 0.3734; 0.3869 0.8562 0.1241; 0.4306 0.5905 0.8263; 0.3209 0.5941 0.5772; 0.4321 0.5933 0.3249; 0.3171 0.5903 0.0741; 0.3652 0.3558 0.8755; 0.3859 0.3561 0.6248; 0.3646 0.3573 0.3750; 0.3842 0.3567 0.1259; 0.4297 0.0931 0.8244; 0.3224 0.0946 0.5749; 0.4327 0.0925 0.3261; 0.3162 0.0913 0.0747; 0.1266 0.8898 0.8708; 0.1385 0.8957 0.6172; 0.1161 0.8917 0.3713; 0.1428 0.8857 0.1279; 0.1824 0.6483 0.8277; 0.0764 0.6533 0.5583; 0.1850 0.6592 0.3186; 0.0645 0.6588 0.0712; 0.1163 0.3919 0.8778; 0.1366 0.3942 0.6264; 0.1169 0.3931 0.3778; 0.1367 0.3974 0.1285; 0.1773 0.1530 0.8313; 0.0711 0.1607 0.5729; 0.1838 0.1559 0.3276; 0.0738 0.1711 0.0818"}}, "run_times": ["one phase's search with PET-MAD, and its r²SCAN+rVV10 relaxations in our DFT code, 6 runs (96 atoms): 135 to 716 s each on 8 vCPUs (AMD EPYC, Intel Xeon).", "r²SCAN+rVV10 relaxations and responses to fields and strains, for 3 phases, in our DFT code (96 atoms): 7,185 s on 16 vCPUs (AMD EPYC).", "the phases relaxed again in r²SCAN, in our DFT code, with steps from PET-MAD (96 atoms): 178 s on 8 vCPUs (AMD EPYC).", "r²SCAN relaxations and responses to fields and strains, for 3 phases, in our DFT code (96 atoms): 2,950 s on 16 vCPUs (Intel Xeon 6975P-C).", "the phases relaxed again in PBEsol, in our DFT code, with steps from PET-MAD (96 atoms): 137 s on 8 vCPUs (AMD EPYC).", "PBEsol relaxations and responses to fields and strains, for 3 phases, in our DFT code (96 atoms): 1,993 s on 16 vCPUs (AMD EPYC).", "the phases relaxed again in LDA, in our DFT code, with steps from PET-MAD (96 atoms): 197 s on 8 vCPUs (Intel Xeon).", "LDA relaxations and responses to fields and strains, for 3 phases, in our DFT code (96 atoms): 1,225 s on 16 vCPUs (AMD EPYC).", "HSE06 relaxations and responses to fields and strains, for 3 phases, in our DFT code (96 atoms): 23,363 s on 16 vCPUs (Intel Xeon)."]}